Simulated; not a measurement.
{"formula": "Zr3NiIrAuAl3", "space_group": "P-6", "property": "electric field gradients and quadrupole couplings", "method": {"name": "r²SCAN", "program": "our DFT code", "known_error": "These runs use's own PAW data, which differ from the ground state's."}, "notes": ["The gradients are for atoms at rest. Vzz is the tensor's principal value of largest size. A coupling is the size of eQVzz/h, for the isotope's tabulated quadrupole moment Q (Stone, IAEA, INDC(NDS)-0833, 2021).", "Spin–orbit coupling is left out, which can move the gradients at and beside Ir and Au. In our tests it moved some heavy elements' by next to nothing, and Bi's in Bi₂Se₃ by over half."], "caution": "Some of these results are doubtful; see the notes after them.", "values": {"sites": {"Zr": {"Vzz_1e21_V_per_m2": 4.67, "asymmetry": 0.1, "isotope": "91Zr", "quadrupole_coupling_size_MHz": 19.9, "highest_NQR_line_MHz": 5.95}, "Ni": {"Vzz_1e21_V_per_m2": 2.61, "asymmetry": 0.0, "isotope": "61Ni", "quadrupole_coupling_size_MHz": 10.2, "highest_NQR_line_MHz": 5.11}, "Ir": {"Vzz_1e21_V_per_m2": 43.9, "asymmetry": 0.0, "isotope": "191Ir", "quadrupole_coupling_size_MHz": 866, "highest_NQR_line_MHz": 433}, "Au": {"Vzz_1e21_V_per_m2": 19.4, "asymmetry": 0.0, "Vzz_axis": "along c", "isotope": "197Au", "quadrupole_coupling_size_MHz": 257, "highest_NQR_line_MHz": 128}, "Al": {"Vzz_1e21_V_per_m2": -0.75, "asymmetry": 0.49, "isotope": "27Al", "quadrupole_coupling_size_MHz": 2.67, "highest_NQR_line_MHz": 0.768}}}, "structure": {"cell": {"a": 7.108, "c": 3.555}, "sites": [["Zr", "3j", 0.0158, 0.405, 0], ["Ni", "1a", 0, 0, 0], ["Ir", "1d", "1/3", "2/3", 0.5], ["Au", "1f", "2/3", "1/3", 0.5], ["Al", "3k", 0.2436, 0.241, 0.5]], "relaxed_in": "r²SCAN", "starting_structure": "a calculated one from the Open Quantum Materials Database"}, "ground_state": {"method": "r²SCAN", "program": "our DFT code", "energy_above_hull_meV_per_atom": 3, "magnetic_order": "none"}, "notes_on_the_results": {"notes": ["By Löwdin's projections in our DFT code, Au's d orbitals hold 9.48 electrons, and dxy + dx²−y² − (dxz + dyz)/2 − dz² is −0.03, with z along the axis of Vzz. These counts move charge from anions to cations, so they compare only between sites with like neighbours, and to about 0.03 electron. A positive imbalance makes Vzz more positive, but uneven p orbitals, which aren't counted, often outweigh it.", "The gradient at Au is less sure than the known error says. Those of linear gold(I) were 11 to 38% too small, and those of square-planar gold(III) up to 1.9 mm/s off, most of all where the measured one is near zero.", "The gradient at Ir is less sure than the known error says.", "The gradient at Ni is less sure than the known error says. In our repeats of gradients over 0.3 × 10²¹ V/m² that passed our other checks, our DFT code's and VASP's sizes differed by over a quarter at 17 of 48 sites of Ni, against 4% of the sites of most other elements.", "At Zr, Ni, Ir and Al, a coarser mesh of k-points may change the gradient by up to a quarter, or by 0.04 × 10²¹ V/m² where it is small."]}, "run_times": {"this_property": ["Our DFT code, r²SCAN single point with electric field gradients (9 atoms, 3,312 k-points): 3.3 min on 4 vCPUs (Intel Xeon).", "Our DFT code, r²SCAN single point with electric field gradients on a coarser k-mesh as a check (9 atoms, 1,458 k-points): 80 s on 4 vCPUs (Intel Xeon).", "Our DFT code, r²SCAN single point (9 atoms, 686 k-points): 28 s on 4 vCPUs (AMD EPYC).", "Together these used 20 vCPU-minutes."]}}